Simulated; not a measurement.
{"formula": "La4Ni3Sb8", "space_group": "I-42m", "property": "orbital make-up of the electronic states", "method": {"name": "r²SCAN+rVV10, with Löwdin's projections of the states", "program": "our DFT code", "known_error": "In our tests on 61 crystals, our DFT code and VASP agreed within 0.05 eV on a centre and 1 point on a share nine times in ten, but another choice of orbitals often changes a share by 10 to 60% of itself, and typically moves a centre by 0.1 eV, or by 0.3 for an early metal's d and 0.7 for a metal's p."}, "notes": ["Our DFT code projects the states on free atoms' orbitals, made orthogonal by Löwdin's method, and our own script averages over energy, so counts and shares are approximate.", "A shell's centre is the mean energy of the middle 80% of its filled states, over all its element's atoms, and its marks are the means around their 10% and 90% points. Its count includes its share of the bonds, so a formally empty shell has one too.", "Energies are from the Fermi level, and states are counted down to −12 eV, or −17 for La 5d, Sb 5s and Sb 5p. A shell may have gaps between its marks, so its centre is a mean and needn't be a level. Weight in a distant band can pull a mark far out, and the centre too.", "Densities of states are of both spins, and are converged to about 5%, except beside narrow peaks and in dips. Those at the Fermi level are averaged over about 0.1 eV, so beside a steep edge they take in its tail.", "The rest of the states lies in shells that aren't named, such as most elements' outer s, or in no orbital, as between the atoms. Most metals' empty p shells aren't projected on, so their neighbours' counts and shares take in part of that weight.", "The d shell of La is wide enough to take in part of the neighbours' states, so its weight in the filled states and at the Fermi level can be too high.", "The f shell of La is empty in the free atom, so its count is mixed in from other states, and its weight in the filled states and at the Fermi level depends much on the projection.", "These states are calculated without spin–orbit coupling, which would split Sb 5p."], "structure": {"cell": {"a": 6.219, "c": 19.925}, "sites": [["La", "8i", 0.2491, 0.2491, 0.12], ["Ni", "2a", 0, 0, 0], ["Ni", "4c", 0, 0.5, 0], ["Sb", "4d", 0, 0.5, 0.25], ["Sb", "4e", 0, 0, 0.2497], ["Sb", "8i", 0.2447, 0.2447, 0.44]], "relaxed_in": "r²SCAN+rVV10", "starting_structure": "a calculated one, made by putting other elements into a structure from the Materials Project or the Crystallography Open Database and relaxing it with the learned potential PET-OMat"}, "values": {"filled_shells": {"La 5d": {"electrons_per_atom": 2.3, "centre_eV": -2.59, "lower_mark_eV": null, "upper_mark_eV": -0.5}, "La 4f": {"electrons_per_atom": 0.2, "centre_eV": -1.7, "lower_mark_eV": -5.1, "upper_mark_eV": -0.2}, "Ni 3d": {"electrons_per_atom": 8.9, "centre_eV": -1.82, "lower_mark_eV": -3.2, "upper_mark_eV": -0.6}, "Sb 5s": {"electrons_per_atom": 1.6, "centre_eV": -9.41, "lower_mark_eV": -10.8, "upper_mark_eV": -5.6}, "Sb 5p": {"electrons_per_atom": 3.5, "centre_eV": -2.81, "lower_mark_eV": -5.2, "upper_mark_eV": -0.9}}, "states_at_the_fermi_level_per_eV_per_atom": 0.52, "mean_states_per_eV_per_atom_in_ranges_from_the_fermi_level": {"−1.5 to 0 eV": 0.82, "−0.3 to 0 eV": 0.51, "0 to 0.3 eV": 0.52, "0 to 1.5 eV": 0.37}, "shares_at_the_fermi_level_percent": {"Sb 5p": 39, "Ni 3d": 28, "La 5d": 22, "La 4f": 5, "Sb 5s": 3, "the rest": 3}, "states_at_the_fermi_level_per_eV_per_atom_of_its_element": {"La 5d": 0.44, "La 4f": 0.1, "Ni 3d": 0.73, "Sb 5s": 0.027, "Sb 5p": 0.38}}, "ground_state": {"method": "r²SCAN+rVV10", "program": "our DFT code", "energy_above_hull_meV_per_atom": 15, "magnetic_order": "none"}, "notes_on_the_results": {"notes": ["Part of La 5d lies far down, among the s bands, which pull its lower mark down to −8.1 eV, so that isn't given as a value.", "Within 1.5 eV of the Fermi level the density of states, per eV and atom and averaged over about 0.1 eV, is highest (1.29) at the lower end of that range. Within 1.5 eV of the Fermi level it is lowest (0.21) at +1.25 eV."]}, "run_times": {"this_property": ["Our DFT code, r²SCAN+rVV10 single point with density of states (15 atoms, 6×6×6 k-mesh, 11×11×11 k-mesh for the density of states): 2.0 min on 16 vCPUs (AMD EPYC)."]}}